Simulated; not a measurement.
{"formula": "TbMo6S8", "space_group": "R-3", "property": "orbital make-up of the electronic states", "method": {"name": "r²SCAN, with Löwdin's projections of the states", "program": "our DFT code", "known_error": "In our tests on 61 crystals, our DFT code and VASP agreed within 0.05 eV on a centre and 1 point on a share nine times in ten, but another choice of orbitals often changes a share by 10 to 60% of itself, and typically moves a centre by 0.1 eV, or by 0.3 for an early metal's d and 0.7 for a metal's p."}, "notes": ["Our DFT code projects the states on free atoms' orbitals, made orthogonal by Löwdin's method, and our own script averages over energy, so counts and shares are approximate.", "A shell's centre is the mean energy of the middle 80% of its filled states, over all its element's atoms, and its marks are the means around their 10% and 90% points. Its count includes its share of the bonds, so a formally empty shell has one too.", "Energies are from the Fermi level, and states are counted down to −17 eV. A shell may have gaps between its marks, so its centre is a mean and needn't be a level. Weight in a distant band can pull a mark far out, and the centre too.", "Densities of states are of both spins, and are converged to about 5%, except beside narrow peaks and in dips. Those at the Fermi level are averaged over about 0.1 eV, so beside a steep edge they take in its tail.", "The rest of the states lies in shells that aren't named, such as most elements' outer s, or in no orbital, as between the atoms. Most metals' empty p shells aren't projected on, so their neighbours' counts and shares take in part of that weight.", "The d shell of Tb is wide enough to take in part of the neighbours' states, so its weight in the filled states and at the Fermi level can be too high.", "The remaining notes are on the crystal's structure and ground state.", "Tb is calculated as trivalent, with its 4f electrons held in the core, so their moment and levels are left out. Its PAW file is pslibrary's, regenerated with an added f projector that was set by agreement with VASP."], "values": {"filled_shells": {"Tb 5d": {"electrons_per_atom": 1.7, "centre_eV": null, "lower_mark_eV": null, "upper_mark_eV": -0.7}, "Mo 4d": {"electrons_per_atom": 5.2, "centre_eV": -2.64, "lower_mark_eV": -7.0, "upper_mark_eV": -0.5}, "S 3p": {"electrons_per_atom": 4.5, "centre_eV": -3.95, "lower_mark_eV": -5.9, "upper_mark_eV": -1.6}}, "states_at_the_fermi_level_per_eV_per_atom": 0.38, "mean_states_per_eV_per_atom_in_ranges_from_the_fermi_level": {"−1.5 to 0 eV": 0.74, "−0.3 to 0 eV": 0.6, "0 to 0.3 eV": 0.22, "0 to 1.5 eV": 0.11}, "shares_at_the_fermi_level_percent": {"Mo 4d": 69, "S 3p": 25, "Tb 5d": 2, "the rest": 4}, "states_at_the_fermi_level_per_eV_per_atom_of_its_element": {"Tb 5d": 0.14, "Mo 4d": 0.64, "S 3p": 0.17}}, "structure": {"cell": {"a": 9.129, "c": 11.347}, "sites": [["Tb", "3a", 0, 0, 0], ["Mo", "18f", 0.0176, 0.1755, 0.4026], ["S", "6c", 0, 0, 0.239], ["S", "18f", 0.0018, 0.6224, 0.749]], "relaxed_in": "r²SCAN", "starting_structure": "a calculated one from the Materials Project"}, "ground_state": {"method": "r²SCAN", "program": "our DFT code", "energy_above_hull_meV_per_atom": 0, "magnetic_order_without_4f_moments": "none"}, "notes_on_the_results": {"notes": ["Part of Tb 5d lies far down, among the s bands, which pull its lower mark down to −12.6 eV, and can pull its centre too, which comes out at −4.60 eV, so neither is given as a value.", "Within 1.5 eV of the Fermi level the density of states, per eV and atom and averaged over about 0.1 eV, is highest (0.96) at −1.40 eV. It stays above half of that from −1.53 to −0.43 eV, which reaches beyond those 1.5 eV. Unaveraged, it is under 0.002, as in a gap or a very light band, from about +0.23 to +1.28 eV.", "The remaining notes are on the crystal's structure and ground state.", "The ground state's Fermi level lies about 0.2 eV below a gap of about 1.0 eV, with 1 hole between them for every 15 atoms."]}, "run_times": {"this_property": ["Our DFT code, r²SCAN single point with density of states (15 atoms, 6×6×6 k-mesh, 10×10×10 k-mesh for the density of states): 35 s on 16 vCPUs (AMD EPYC)."]}}